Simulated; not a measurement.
{"formula": "RbInW2O8", "space_group": "P-3m1", "property": "band gap", "method": {"name": "HSE06, without phonons or spin–orbit coupling, but for the values that name the coupling", "program": "dft"}, "notes": ["HSE06's band edges were sought on its k-mesh, at points where the ground state's bands lie at or near their edges, and where its own levels pointed to a narrower gap. So a place that symmetry doesn't fix is usually taken from those bands, and is only rough.", "The change that spin–orbit coupling makes to the gap is from HSE06 made self-consistent with it.", "Coordinates of k are in the reciprocal axes of the conventional cell.", "The remaining notes are on the crystal's structure and ground state.", "A real form can lie above another if it is made at high pressure or temperature. DFT can also misrank two forms, as r²SCAN puts rutile above anatase, and hcp Co above bcc."], "caution": "The crystal's structure or ground state is in some doubt; see the notes after the results.", "structure": {"cell": {"a": 5.875, "c": 7.584}, "sites": [["Rb", "1a", 0, 0, 0], ["In", "1b", 0, 0, 0.5], ["W", "2d", "1/3", "2/3", 0.2564], ["O", "2d", "1/3", "2/3", 0.0274], ["O", "6i", 0.1664, 0.8336, 0.3298]], "relaxed_in": "r²SCAN", "starting_structure": "a calculated one from the Materials Project"}, "values": {"band_gap_eV": 6.33, "gap_type": "indirect, but nearly direct", "valence_top_at": "M", "conduction_bottom_at": "near k = (0.4, 0, 0.38)", "least_direct_gap_eV": 6.35, "least_direct_gap_at": "M", "band_gap_with_spin_orbit_eV": 6.3, "least_direct_gap_with_spin_orbit_eV": 6.33}, "ground_state": {"method": "r²SCAN", "program": "dft", "energy_above_hull_meV_per_atom": 18, "band_gap_eV": 5.24, "band_gap_with_spin_orbit_eV": 5.2, "magnetic_order": "none"}, "notes_on_the_results": {"notes": ["The remaining notes are on the crystal's structure and ground state.", "Another structure of this formula, one built by analogy with a form of RbGdW₂O₈, in space group C2/c, lies 17 meV per atom below the crystal."], "on_the_method": {"known_error": "In our tests on 35 oxides of early transition metals to which it gave over 4 eV, HSE06's gap was always wider than the measured one, mostly an edge of absorption, by 1.0 eV on average."}}, "run_times": {"this_property": ["HSE06 single point with band energies, 2 runs (12 atoms): 13 s (18 k-points, bands at 2 k-points) and 20 s (36 k-points, bands at 4 k-points) on 16 vCPUs (AMD EPYC).", "HSE06+SOC single point with band energies (12 atoms, 18 k-points, bands at 2 k-points): 35 s on 16 vCPUs (AMD EPYC).", "Together these used 18 vCPU-minutes."]}}